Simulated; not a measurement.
{"formula": "Th(C2O4)2·2H2O", "space_group": "C2/c", "property": "electric field gradients and quadrupole couplings", "method": {"name": "r²SCAN+rVV10", "program": "dft", "known_error": "In our tests on 74 crystals, 83 quadrupole couplings of various elements lay typically 10% from the measured ones, and within 25% four times in five, though small ones can be far off."}, "notes": ["The gradients are for atoms at rest. Vzz is the tensor's principal value of largest size. A coupling is the size of eQVzz/h, for the isotope's tabulated quadrupole moment Q (Stone, IAEA, INDC(NDS)-0833, 2021). A site's number counts its element's sites in the structure's order.", "Spin–orbit coupling is left out, which can move the gradients at and beside Th. In our tests it moved some heavy elements' by next to nothing, and Bi's in Bi₂Se₃ by over half.", "We haven't compared a gradient at Th with measurement, so the known error doesn't cover it.", "Our tests had no ²H. Where water or a CH₃, NH₃ or NH₄ group turns, a measured coupling is an average, and can be far smaller.", "The remaining notes are on the crystal's structure and ground state.", "The gap in r²SCAN+rVV10 is typically 20 to 30% too narrow, by our tests."], "values": {"sites": {"Th": {"Vzz_1e21_V_per_m2": 15.7, "asymmetry": 0.28, "isotope": "229Th", "quadrupole_coupling_size_MHz": 1179, "highest_NQR_line_MHz": 348}, "H1": {"Vzz_1e21_V_per_m2": 3.65, "asymmetry": 0.14, "isotope": "2H", "quadrupole_coupling_size_MHz": 0.252, "highest_NQR_line_MHz": 0.198}, "H2": {"Vzz_1e21_V_per_m2": 3.54, "asymmetry": 0.14, "isotope": "2H", "quadrupole_coupling_size_MHz": 0.244, "highest_NQR_line_MHz": 0.192}, "C1": {"Vzz_1e21_V_per_m2": 3.66, "asymmetry": 0.31}, "C2": {"Vzz_1e21_V_per_m2": 3.79, "asymmetry": 0.31}, "O1": {"Vzz_1e21_V_per_m2": -10.6, "asymmetry": 0.7, "Vzz_axis": "at 87° to its shortest bond (to C)", "isotope": "17O", "quadrupole_coupling_size_MHz": 6.57, "highest_NQR_line_MHz": 1.83}, "O2": {"Vzz_1e21_V_per_m2": -11.8, "asymmetry": 0.55, "Vzz_axis": "at 84° to its shortest bond (to C)", "isotope": "17O", "quadrupole_coupling_size_MHz": 7.33, "highest_NQR_line_MHz": 2.09}, "O3": {"Vzz_1e21_V_per_m2": -11.5, "asymmetry": 0.68, "Vzz_axis": "at 86° to its shortest bond (to C)", "isotope": "17O", "quadrupole_coupling_size_MHz": 7.12, "highest_NQR_line_MHz": 1.99}, "O4": {"Vzz_1e21_V_per_m2": -12.4, "asymmetry": 0.38, "Vzz_axis": "at 84° to its shortest bond (to C)", "isotope": "17O", "quadrupole_coupling_size_MHz": 7.66, "highest_NQR_line_MHz": 2.24}, "O5": {"Vzz_1e21_V_per_m2": -14.9, "asymmetry": 0.65, "Vzz_axis": "at 88° to the line to its nearest atom, an H", "isotope": "17O", "quadrupole_coupling_size_MHz": 9.21, "highest_NQR_line_MHz": 2.58}}}, "structure": {"cell": {"a": 9.95, "b": 8.611, "c": 9.644, "beta": 90.98}, "sites": [["Th", "4e", 0, 0.2455, 0.25], ["H", "8f", 0.196, 0.2522, 0.6452], ["H", "8f", 0.2083, 0.1284, 0.768], ["C", "8f", 0.0509, 0.4536, 0.5436], ["C", "8f", 0.0685, 0.0317, 0.9769], ["O", "8f", 0.0839, 0.3223, 0.4988], ["O", "8f", 0.0933, 0.484, 0.1526], ["O", "8f", 0.1074, 0.0145, 0.3598], ["O", "8f", 0.1289, 0.1217, 0.0571], ["O", "8f", 0.2476, 0.2848, 0.278]], "relaxed_in": "r²SCAN+rVV10", "starting_structure": "a measured one from the Crystallography Open Database"}, "ground_state": {"method": "r²SCAN+rVV10", "program": "dft", "energy_above_hull_meV_per_atom": 68, "magnetic_order": "none"}, "notes_on_the_results": {"notes": ["By Löwdin's projections, O2's p orbital along the axis of Vzz holds 1.78 electrons, and the two across it 1.49 each on average; O4's p orbital along the axis of Vzz holds 1.78 electrons, and the two across it 1.48 each on average; O5's p orbital along the axis of Vzz holds 1.93 electrons, and the two across it 1.55 each on average. These counts move charge from anions to cations, so they compare only between sites with like neighbours, and to about 0.03 electron. In our tests such counts followed large changes of a gradient, but not always those of about 10%."]}, "run_times": {"this_property": ["r²SCAN+rVV10 single point with electric field gradients (38 atoms, 100 k-points): 26 s on 16 vCPUs (AMD EPYC).", "r²SCAN+rVV10 single point (38 atoms, 100 k-points): 19 s on 16 vCPUs (AMD EPYC).", "Together these used 12 vCPU-minutes."]}}